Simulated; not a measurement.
{"material": "amorphous SiO₂/largely crystalline HfO₂ with an oxide layer of 50% Sm and 50% Sr", "family": "dipole layers between amorphous silica and largely crystalline hafnia", "design": {"dopant": "Sm", "codopant": "Sr", "share": 50}, "added_cations_1e14_per_cm2": {"Sm": 3.63, "Sr": 3.63}, "method": "Learned potentials made this structure. NEP89 quenched the two films, and PET-MAD relaxed them, and then, with every mass set to 25 u, melted the middle of the stack at 5000 K, held it at 3200 K for 4.5 ps, cooled it to 1400 K in 9 ps and then to 100 K, and relaxed it. r²SCAN in our DFT code at 500 eV (PAW, Γ point, dipole correction) then relaxed it for up to 12 steps, towards 0.12 eV/Å. Atoms tagged 0 stayed where the potentials put them, and those tagged 2 moved as one body. The undoped stacks' and crystalline oxides' values were calculated beforehand in our DFT code, with the same PAW files. A threshold shift is the vacuum step of a blank, which is the same stack with a layer of HfO₂, less this stack's. The learned potential is poor for open 4f shells, so it melted Y in place of Sm, and only the DFT relaxation tells the two apart. There Sm is trivalent, with its 4f electrons held in the core, so their levels are left out of the gap.", "check_against_measurements": "This method missed its check: for six elements, differences between mean shifts were 0.32 V off, where 0.25 was allowed and predicting no change gives 0.44. That supports a large change's direction, and not its size. The other quantities are unchecked. No measured shift was compared for Sm. Measured with Sr alone, in other stacks: the most negative of five caps of unknown dose (Kirsch et al., Applied Physics Letters, 2008), whose shifts were 0.25 to 0.6 V in size (Sivasubramani et al., VLSI Symposium 2007).", "limits": "There is no silicon channel, gate metal or fixed charge, and the layer was put at the interface by hand. The potentials have no explicit long-range electrostatics. PET-MAD's energies favour large dipoles more than r²SCAN's do, so it probably exaggerates differences between layers. The slab's free faces can set its gap. The melt's height is fixed by an assumed volume for each oxide, which the added thickness mostly repeats.", "note": "This is one small glass. Its step scatters from glass to glass by 0.6 to 1.2 V, depending on the layer, so only the mean of many is a prediction. A state's shares are as our DFT code divides it among the atoms, and another division would give other shares.", "caution": "Some of these results are doubtful; see the notes after them.", "zero_of_the_shifts": "The blank only adds HfO₂ to HfO₂, which should shift nothing, yet its vacuum step lies 0.26 ± 0.05 V from that of the stack with no layer, for an unknown cause. So the zero of these shifts is unsure by about that much, and those from the blank were mostly more negative than the measured ones.", "threshold_shift_of_all_cells_V": {"mean": -0.923, "standard_error": 0.067, "cells": 128, "mean_from_the_stack_with_no_layer": -0.659}, "r2SCAN": {"vacuum_step_hafnia_less_silica_eV": 0.164, "slab_gap_eV": 3.328, "highest_filled_state_shares": {"O": 0.95, "Si": 0.0, "Hf": 0.05, "Sm": 0.0, "Sr": 0.0}, "lowest_empty_state_shares": {"O": 0.6, "Si": 0.38, "Hf": 0.0, "Sm": 0.02, "Sr": 0.01}, "threshold_shift_V": -1.684, "largest_force_left_eV_per_angstrom": 0.042, "dopants": {"Sm": {"effective_coordination_number": 5.95, "oxygen_bond_angstrom": 2.376, "share_of_its_oxygens_on_Si": 0.68, "share_of_its_oxygens_on_Hf": 0.52}, "Sr": {"effective_coordination_number": 5.39, "oxygen_bond_angstrom": 2.565, "share_of_its_oxygens_on_Si": 0.61, "share_of_its_oxygens_on_Hf": 0.52}}, "Si_O_Si_bridges": 38, "oxygens_on_one_Si": 19, "O_O_bonds": 0}, "structure_from_the_learned_potentials": {"cell_angstrom": [10.5, 10.5, 29.0], "elements": "O Si O Si O O O Si O O Si Si O O Si Si O Si O Si O O O O O O Si O O Si Si O Si O O O O O O O O O Si O Si Si Si Si O O O O O O O O Si Si O O O O Si Si O O Si O O O O Si O O Hf O Hf O O O O O O O Hf Hf O Hf O O O O O O O O O O O Hf O Hf O O O Hf Hf O Hf O Hf O O O O Hf O O O O O Hf Hf Hf O Hf O Hf O O O O O Hf Hf O Hf Hf Hf O Hf O Hf O Sm O Sr O O Sr Sr O O O O O O Sm O Sm Sr Sm", "tags": "100110101110011100010110001110011100100000011001011110001000101100111110121121111111111222122111222222212111222122212121222111112221211222211122111111111111111111", "positions_angstrom": [[6.185, 1.25, 11.621], [8.084, 5.656, 6.461], [2.458, 1.23, 7.657], [7.8, 0.784, 11.503], [4.074, 6.08, 9.765], [4.621, 7.228, 5.366], [2.293, 2.739, 9.769], [8.967, 0.831, 7.045], [4.089, 6.451, 12.346], [5.832, 8.454, 10.567], [2.807, 3.306, 11.169], [7.81, 8.662, 6.662], [7.625, 8.585, 8.296], [8.514, 7.01, 10.58], [3.163, 6.211, 11.091], [6.668, 9.238, 9.501], [8.011, 5.58, 8.089], [2.859, 3.557, 5.628], [8.404, 7.239, 6.134], [2.905, 7.188, 14.812], [5.014, 1.647, 7.104], [8.976, 3.609, 12.937], [6.806, 3.855, 11.474], [6.356, 9.006, 6.03], [0.539, 3.223, 7.826], [4.599, 8.04, 7.829], [6.065, 0.389, 16.722], [9.135, 4.541, 10.296], [7.166, 6.509, 12.886], [5.016, 5.669, 5.78], [3.93, 6.607, 8.256], [7.825, 10.159, 10.312], [1.251, 7.364, 9.086], [2.282, 4.834, 11.316], [9.648, 1.973, 6.097], [4.716, 5.544, 7.358], [0.102, 10.15, 11.024], [10.43, 6.488, 8.813], [6.643, 5.344, 5.696], [5.637, 10.237, 8.619], [2.336, 6.854, 8.013], [2.965, 3.714, 7.239], [6.07, 1.26, 8.251], [4.413, 3.304, 11.28], [3.199, 2.176, 13.825], [10.417, 3.417, 6.307], [4.815, 8.59, 6.3], [8.544, 7.07, 12.29], [9.85, 0.458, 8.34], [8.821, 8.572, 12.894], [3.784, 0.681, 13.731], [2.255, 2.499, 12.436], [1.914, 7.277, 10.642], [3.967, 4.629, 5.033], [7.546, 1.38, 7.603], [0.984, 8.976, 8.905], [5.835, 2.658, 10.904], [3.644, 0.997, 6.515], [3.87, 9.921, 6.085], [9.304, 4.615, 6.076], [7.117, 0.77, 15.505], [1.226, 3.705, 5.324], [8.963, 5.925, 9.43], [8.482, 3.57, 11.441], [8.76, 9.914, 6.258], [3.258, 1.998, 5.268], [10.485, 10.075, 9.485], [4.111, 3.467, 14.109], [5.933, 2.445, 9.332], [4.456, 6.7, 15.221], [8.561, 2.06, 10.818], [2.073, 2.758, 8.192], [10.338, 7.9, 18.142], [3.153, 9.159, 22.145], [6.773, 6.389, 19.787], [8.606, 5.363, 20.228], [1.4, 8.045, 22.431], [1.292, 2.732, 20.366], [10.022, 3.77, 15.69], [2.403, 3.218, 17.554], [1.42, 0.294, 17.058], [8.424, 2.483, 20.191], [1.789, 5.416, 19.723], [1.988, 2.051, 14.926], [2.714, 3.628, 19.436], [3.158, 6.956, 19.809], [4.545, 2.978, 20.083], [10.151, 0.132, 23.534], [8.4, 4.23, 23.96], [4.899, 4.229, 23.967], [9.96, 5.355, 18.097], [8.402, 1.424, 23.908], [1.403, 9.484, 23.957], [5.032, 7.423, 20.366], [6.64, 4.571, 18.88], [10.233, 2.54, 18.286], [10.15, 9.159, 22.144], [8.399, 9.481, 23.959], [4.9, 6.672, 23.91], [3.152, 5.379, 23.536], [10.148, 1.382, 21.949], [3.153, 0.128, 23.536], [1.398, 6.673, 23.902], [8.385, 7.832, 20.008], [1.397, 1.425, 23.906], [10.258, 6.522, 19.733], [8.692, 3.955, 18.719], [6.755, 4.055, 14.925], [6.651, 0.13, 23.536], [3.153, 3.91, 22.145], [8.399, 2.794, 22.434], [4.052, 6.055, 18.177], [6.647, 3.91, 22.146], [3.152, 1.382, 21.954], [4.901, 9.48, 23.963], [10.303, 1.316, 19.888], [6.645, 6.633, 21.954], [0.398, 9.567, 14.353], [6.648, 9.161, 22.144], [1.421, 0.165, 19.949], [10.15, 6.632, 21.949], [8.399, 8.045, 22.433], [6.649, 5.378, 23.538], [8.948, 10.087, 14.663], [3.244, 8.59, 18.557], [8.21, 2.78, 15.407], [6.918, 10.453, 18.101], [1.277, 9.402, 18.55], [1.403, 4.231, 23.959], [3.152, 6.633, 21.952], [4.904, 1.423, 23.912], [8.612, 8.751, 16.154], [8.402, 6.67, 23.903], [0.764, 2.287, 16.58], [4.573, 7.788, 17.174], [10.152, 3.908, 22.144], [4.901, 8.042, 22.435], [1.402, 2.794, 22.432], [10.152, 5.379, 23.533], [1.343, 7.906, 20.27], [8.296, 8.918, 18.147], [6.547, 7.548, 18.029], [4.9, 2.792, 22.436], [6.649, 1.384, 21.952], [5.672, 5.009, 13.333], [8.245, 0.549, 13.002], [10.227, 6.562, 16.073], [9.701, 1.228, 15.525], [5.236, 1.663, 17.299], [5.182, 8.799, 12.755], [0.652, 4.33, 13.478], [5.086, 9.621, 16.313], [9.615, 10.26, 18.836], [10.025, 6.442, 12.682], [1.737, 6.116, 14.668], [2.632, 8.108, 16.169], [2.782, 8.368, 13.643], [0.602, 8.427, 12.567], [7.708, 2.882, 17.298], [2.397, 10.153, 15.17], [4.846, 3.988, 16.601], [6.311, 2.044, 19.262]]}, "structure_after_r2SCAN": {"cell_angstrom": [10.5, 10.5, 29.0], "elements": "O Si O Si O O O Si O O Si Si O O Si Si O Si O Si O O O O O O Si O O Si Si O Si O O O O O O O O O Si O Si Si Si Si O O O O O O O O Si Si O O O O Si Si O O Si O O O O Si O O Hf O Hf O O O O O O O Hf Hf O Hf O O O O O O O O O O O Hf O Hf O O O Hf Hf O Hf O Hf O O O O Hf O O O O O Hf Hf Hf O Hf O Hf O O O O O Hf Hf O Hf Hf Hf O Hf O Hf O Sm O Sr O O Sr Sr O O O O O O Sm O Sm Sr Sm", "tags": "100110101110011100010110001110011100100000011001011110001000101100111110121121111111111222122111222222212111222122212121222111112221211222211122111111111111111111", "positions_angstrom": [[6.191, 1.325, 11.569], [8.084, 5.656, 6.461], [2.458, 1.23, 7.657], [7.801, 0.847, 11.423], [4.075, 6.093, 9.765], [4.621, 7.228, 5.366], [2.337, 2.745, 9.75], [8.967, 0.831, 7.045], [3.965, 6.614, 12.32], [5.83, 8.45, 10.55], [2.803, 3.356, 11.147], [7.81, 8.662, 6.662], [7.625, 8.585, 8.296], [8.469, 7.039, 10.533], [3.114, 6.269, 11.054], [6.663, 9.237, 9.496], [8.011, 5.58, 8.089], [2.859, 3.557, 5.628], [8.404, 7.239, 6.134], [2.88, 7.333, 14.527], [5.014, 1.647, 7.104], [8.887, 3.578, 12.86], [6.811, 3.934, 11.316], [6.356, 9.006, 6.03], [0.539, 3.223, 7.826], [4.599, 8.04, 7.829], [5.823, 0.472, 16.451], [9.192, 4.576, 10.267], [6.986, 6.747, 12.805], [5.016, 5.669, 5.78], [3.93, 6.607, 8.256], [7.799, 10.186, 10.28], [1.239, 7.374, 9.06], [2.265, 4.875, 11.253], [9.648, 1.973, 6.097], [4.716, 5.544, 7.358], [0.128, 10.211, 11.019], [10.43, 6.488, 8.813], [6.643, 5.344, 5.696], [5.637, 10.237, 8.619], [2.336, 6.854, 8.013], [2.965, 3.714, 7.239], [6.07, 1.26, 8.251], [4.416, 3.378, 11.294], [3.079, 2.364, 13.808], [10.417, 3.417, 6.307], [4.815, 8.59, 6.3], [8.419, 7.173, 12.241], [9.85, 0.458, 8.34], [8.751, 8.676, 12.793], [3.847, 0.971, 13.774], [2.188, 2.541, 12.363], [1.874, 7.292, 10.598], [3.967, 4.629, 5.033], [7.546, 1.38, 7.603], [0.984, 8.976, 8.905], [5.822, 2.717, 10.848], [3.644, 0.997, 6.515], [3.87, 9.921, 6.085], [9.304, 4.615, 6.076], [6.922, 0.815, 15.278], [1.226, 3.705, 5.324], [8.96, 5.952, 9.419], [8.465, 3.592, 11.346], [8.76, 9.914, 6.258], [3.258, 1.998, 5.268], [10.517, 10.103, 9.489], [3.816, 3.757, 14.083], [5.864, 2.475, 9.281], [4.367, 6.773, 15.046], [8.537, 2.104, 10.677], [2.073, 2.758, 8.192], [10.075, 8.096, 17.957], [2.845, 9.394, 21.9], [6.491, 6.577, 19.567], [8.319, 5.538, 19.992], [1.093, 8.28, 22.186], [1.027, 2.96, 20.112], [9.848, 3.85, 15.502], [2.184, 3.422, 17.374], [1.236, 0.491, 16.986], [8.141, 2.699, 19.964], [1.451, 5.651, 19.489], [1.808, 2.172, 14.812], [2.463, 3.884, 19.232], [2.856, 7.181, 19.599], [4.284, 3.191, 19.85], [9.844, 0.367, 23.289], [8.092, 4.464, 23.715], [4.591, 4.464, 23.722], [9.625, 5.58, 17.824], [8.095, 1.658, 23.664], [1.095, 9.718, 23.713], [4.74, 7.672, 20.101], [6.374, 4.81, 18.555], [9.963, 2.767, 18.078], [9.843, 9.394, 21.9], [8.092, 9.716, 23.715], [4.593, 6.907, 23.665], [2.845, 5.614, 23.291], [9.84, 1.617, 21.704], [2.845, 0.363, 23.292], [1.09, 6.908, 23.658], [8.078, 8.024, 19.792], [1.089, 1.66, 23.661], [9.984, 6.676, 19.506], [8.38, 4.155, 18.448], [6.62, 4.091, 14.76], [6.343, 0.365, 23.291], [2.846, 4.144, 21.9], [8.092, 3.029, 22.189], [3.778, 6.172, 18.045], [6.339, 4.145, 21.901], [2.845, 1.617, 21.709], [4.594, 9.715, 23.718], [10.013, 1.547, 19.669], [6.338, 6.868, 21.709], [0.324, 9.511, 14.426], [6.341, 9.396, 21.899], [1.087, 0.358, 19.857], [9.843, 6.866, 21.705], [8.092, 8.28, 22.189], [6.342, 5.613, 23.293], [8.905, 10.13, 14.546], [2.939, 8.757, 18.286], [8.063, 2.808, 15.214], [6.642, 10.525, 17.843], [0.959, 9.614, 18.452], [1.096, 4.466, 23.715], [2.844, 6.868, 21.707], [4.597, 1.658, 23.667], [8.382, 8.799, 15.954], [8.094, 6.905, 23.659], [0.577, 2.421, 16.45], [4.341, 7.844, 17.005], [9.844, 4.142, 21.9], [4.593, 8.277, 22.19], [1.095, 3.028, 22.187], [9.844, 5.614, 23.288], [1.045, 8.118, 20.056], [8.061, 9.042, 17.935], [6.302, 7.684, 17.797], [4.592, 3.027, 22.192], [6.342, 1.619, 21.707], [5.55, 5.074, 13.173], [8.277, 0.674, 12.909], [10.161, 6.847, 15.857], [9.551, 1.289, 15.426], [4.946, 1.715, 17.008], [5.313, 8.841, 12.798], [0.544, 4.377, 13.4], [4.821, 9.696, 16.052], [9.33, 10.467, 18.611], [9.792, 6.43, 12.719], [1.601, 6.471, 14.069], [2.448, 8.03, 15.961], [2.913, 8.658, 13.534], [0.636, 8.35, 12.602], [7.449, 2.95, 17.085], [2.496, 10.306, 15.216], [4.8, 4.12, 16.52], [6.055, 2.036, 19.117]]}, "notes_on_the_results": {"known_limit": "Where our DFT code holds a lanthanide's 4f shell in the core, it uses pslibrary's PAW files with an added f projector. That projector was set by agreement with VASP, so a repeat in VASP isn't wholly independent. "}, "run_times": ["melt and quench of 2 cells with the learned potential PET-MAD, 64 runs (162 atoms): 2,085 to 5,682 s each on 4 vCPUs (AMD EPYC, Intel Xeon).", "r²SCAN relaxation in our DFT code, 128 runs (162 atoms): 158 to 825 s each on 16 vCPUs (AMD EPYC, Intel Xeon).", "HSE06 single point in our DFT code, 4 runs (162 atoms): 717 to 1,024 s each on 16 vCPUs (Intel Xeon)."]}